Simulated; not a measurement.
{"material": "Ag(111) on Ni₂Si(210) (Co₂Si structure)", "family": "metal films on silicides and a germanide", "design": {"metal": "Ag(111)", "substrate": "Ni2Si(210)"}, "interface": "Ag(111) on Ni₂Si(210) (Co₂Si structure)", "metal_structure": "fcc", "model": "A clean film on a clean face, at 0 K. It is strained to a common cell with at least six of its atoms to a layer, and never to a smaller one or a multiple of that, even where the two lattices match, so it usually meets the face at many different sites. The work of adhesion is the work to part them, or twice the metal's surface energy if that is less. The contact angle follows from it by the Young–Dupré equation.", "method": "r²SCAN+rVV10 with PAW at 450 eV, in the DFT code. The learned potential PET-MAD searched for the face's reconstruction and the film's placing, and DFT relaxed the lowest that it found, with the ceramic's lower half held and the film's outer layers rigid. There is no dipole correction. Each material's crystal and surface energy, and an insulator's band edges, were calculated once beforehand, and aren't among this design's timed runs.", "check_against_measurements": {"summary": "No measurement of wetting was found for these crystals, so the values are unchecked. On insulating oxides and halides, the same method's changes were 0.73 J/m² off, against 0.84 for predicting none.", "properties": {}}, "work_of_adhesion_J_per_m2": 2.42, "work_to_part_J_per_m2": 2.42, "work_to_part_before_sides_relax_J_per_m2": 2.52, "work_to_part_by_PET_MAD_J_per_m2": 1.86, "contact_angle_degrees": 17, "metal_surface_energy_J_per_m2": 1.24, "ceramic_surface_energy_mean_of_both_faces_J_per_m2": 2.19, "first_layer_above_highest_ceramic_atom_angstrom": 2.12, "first_layer_to_nearest_ceramic_atom": {"Ag–Si": {"least_angstrom": 2.52, "mean_angstrom": 2.88}, "Ag–Ni": {"least_angstrom": 2.5, "mean_angstrom": 2.68}}, "in_the_top_angstrom_of_a_cell_of_the_bare_face": "4 Si and 8 Ni", "area_angstrom2": 124.1, "film_principal_strains": [0.0258, -0.0655], "angle_as_laid_between_film_shortest_in_plane_bond_and_face_shortest_repeat_degrees": 32.4, "k_mesh": [3, 2, 1], "crystals": ["Ni₂Si is indexed in Pnma, with a = 4.908 Å, b = 3.693 Å, c = 6.997 Å, as DFT relaxed it. It started from the Crystallography Open Database's entry 2310985, which PET-MAD relaxed first."], "structure_relaxed_by_PET_MAD": {"cell_angstrom": [[-8.869, 0.0, 0.0], [0.0, -13.993, 0.0], [0.0, 0.0, 29.202]], "elements": ["Si", "Si", "Si", "Si", "Ni", "Ni", "Ni", "Ni", "Ni", "Ni", "Ni", "Ni", "Ni", "Ni", "Ni", "Ni", "Ni", "Ni", "Ni", "Ni", "Si", "Si", "Si", "Si", "Si", "Si", "Si", "Si", "Ni", "Ni", "Ni", "Ni", "Ni", "Ni", "Ni", "Ni", "Ni", "Ni", "Ni", "Ni", "Ni", "Ni", "Ni", "Ni", "Si", "Si", "Si", "Si", "Si", "Si", "Si", "Si", "Ni", "Ni", "Ni", "Ni", "Ni", "Ni", "Ni", "Ni", "Ni", "Ni", "Ni", "Ni", "Ni", "Ni", "Ni", "Ni", "Si", "Si", "Si", "Si", "Si", "Si", "Si", "Si", "Ni", "Ni", "Ni", "Ni", "Ni", "Ni", "Ni", "Ni", "Ni", "Ni", "Ni", "Ni", "Ni", "Ni", "Ni", "Ni", "Si", "Si", "Si", "Si", "Si", "Si", "Si", "Si", "Ni", "Ni", "Ni", "Ni", "Ni", "Ni", "Ni", "Ni", "Ni", "Ni", "Ni", "Ni", "Ni", "Ni", "Ni", "Ni", "Si", "Si", "Si", "Si", "Ag", "Ag", "Ag", "Ag", "Ag", "Ag", "Ag", "Ag", "Ag", "Ag", "Ag", "Ag", "Ag", "Ag", "Ag", "Ag", "Ag", "Ag", "Ag", "Ag", "Ag", "Ag", "Ag", "Ag", "Ag", "Ag", "Ag", "Ag", "Ag", "Ag", "Ag", "Ag", "Ag", "Ag", "Ag", "Ag", "Ag", "Ag", "Ag", "Ag", "Ag", "Ag", "Ag", "Ag", "Ag", "Ag", "Ag", "Ag", "Ag", "Ag", "Ag", "Ag", "Ag", "Ag", "Ag", "Ag", "Ag", "Ag", "Ag", "Ag", "Ag", "Ag", "Ag", "Ag", "Ag", "Ag", "Ag", "Ag", "Ag", "Ag", "Ag", "Ag"], "positions_angstrom": [[-1.596, -2.66, 5.5], [-1.596, -9.656, 5.5], [-6.028, -0.834, 5.505], [-6.028, -7.83, 5.505], [-3.772, -1.402, 5.677], [-3.772, -8.399, 5.677], [-8.207, -2.094, 5.678], [-8.207, -9.091, 5.678], [-5.788, -3.06, 5.796], [-5.788, -10.057, 5.796], [-1.353, -0.432, 5.795], [-1.353, -7.429, 5.795], [-3.391, -3.896, 6.119], [-3.391, -10.893, 6.119], [-7.825, -6.596, 6.119], [-7.825, -13.593, 6.119], [-5.504, -5.605, 6.186], [-5.504, -12.601, 6.186], [-1.068, -4.884, 6.185], [-1.068, -11.881, 6.185], [-3.207, -6.155, 6.126], [-3.207, -13.152, 6.126], [-7.64, -4.338, 6.125], [-7.64, -11.335, 6.125], [-4.586, -2.676, 7.607], [-4.586, -9.673, 7.607], [-0.152, -0.822, 7.606], [-0.152, -7.818, 7.606], [-2.364, -2.039, 7.647], [-2.364, -9.035, 7.647], [-6.799, -1.458, 7.648], [-6.799, -8.455, 7.648], [-0.03, -3.11, 7.784], [-0.03, -10.106, 7.784], [-4.464, -0.388, 7.783], [-4.464, -7.385, 7.783], [-6.468, -3.942, 8.124], [-6.468, -10.939, 8.124], [-2.033, -6.552, 8.124], [-2.033, -13.548, 8.124], [-8.604, -5.551, 8.273], [-8.604, -12.548, 8.273], [-4.169, -4.944, 8.274], [-4.169, -11.94, 8.274], [-6.369, -6.212, 8.234], [-6.369, -13.209, 8.234], [-1.935, -4.281, 8.233], [-1.935, -11.278, 8.233], [-7.666, -2.701, 9.642], [-7.666, -9.698, 9.642], [-3.232, -0.797, 9.642], [-3.232, -7.794, 9.642], [-5.446, -2.051, 9.647], [-5.446, -9.048, 9.647], [-1.012, -1.447, 9.647], [-1.012, -8.444, 9.647], [-3.131, -3.079, 9.795], [-3.131, -10.076, 9.795], [-7.565, -0.419, 9.795], [-7.565, -7.416, 9.795], [-0.692, -3.916, 10.161], [-0.697, -10.906, 10.174], [-5.132, -6.59, 10.176], [-5.125, -13.579, 10.157], [-2.834, -5.536, 10.301], [-2.825, -12.525, 10.296], [-7.254, -4.967, 10.298], [-7.267, -11.955, 10.306], [-0.608, -6.213, 10.28], [-0.611, -13.21, 10.282], [-5.038, -4.286, 10.289], [-5.043, -11.279, 10.284], [-6.302, -0.791, 11.745], [-6.313, -7.781, 11.791], [-1.873, -2.728, 11.765], [-1.88, -9.729, 11.795], [-4.075, -1.51, 11.652], [-4.107, -8.49, 11.702], [-8.524, -2.012, 11.653], [-8.545, -9.023, 11.7], [-6.226, -3.07, 11.842], [-6.248, -10.064, 11.824], [-1.789, -0.45, 11.841], [-1.823, -7.443, 11.804], [-3.786, -3.914, 12.201], [-3.795, -10.915, 12.216], [-8.227, -6.592, 12.207], [-8.217, -13.595, 12.187], [-1.466, -5.003, 12.288], [-1.474, -11.992, 12.3], [-5.911, -5.518, 12.316], [-5.897, -12.512, 12.286], [-3.729, -6.231, 12.333], [-3.698, -13.22, 12.306], [-8.143, -4.284, 12.305], [-8.156, -11.269, 12.349], [-0.605, -0.799, 13.846], [-0.627, -7.809, 13.743], [-5.064, -2.729, 13.864], [-5.058, -9.715, 13.795], [-7.214, -1.554, 13.78], [-7.229, -8.52, 13.831], [-2.803, -2.012, 13.825], [-2.798, -9.036, 13.845], [-0.471, -3.045, 13.782], [-0.457, -10.065, 13.958], [-4.908, -0.482, 13.757], [-4.892, -7.45, 13.938], [-6.95, -4.032, 14.2], [-6.888, -11.028, 14.194], [-2.471, -6.524, 14.169], [-2.492, -13.52, 14.19], [-4.532, -4.928, 14.312], [-4.59, -12.009, 14.348], [-0.17, -5.534, 14.357], [-0.097, -12.566, 14.288], [-2.315, -4.249, 14.306], [-2.374, -11.278, 14.312], [-6.809, -6.275, 14.317], [-6.779, -13.314, 14.276], [-4.79, -0.657, 16.345], [-3.279, -12.415, 16.632], [-4.865, -5.462, 16.759], [-3.437, -3.089, 16.371], [-1.864, -0.819, 16.41], [-0.449, -12.396, 16.771], [-4.819, -10.111, 16.4], [-3.406, -7.742, 16.314], [-1.918, -5.415, 16.626], [-0.332, -3.128, 16.39], [-7.836, -0.702, 16.325], [-6.342, -12.362, 16.622], [-1.85, -9.994, 16.467], [-0.382, -7.655, 16.31], [-7.706, -5.379, 16.657], [-6.282, -2.991, 16.503], [-7.872, -10.054, 16.411], [-6.308, -7.798, 16.379], [-6.3, -1.338, 18.829], [-4.83, -13.012, 18.962], [-6.325, -6.048, 19.04], [-4.831, -3.679, 18.95], [-3.371, -1.361, 18.819], [-1.898, -13.046, 19.033], [-6.31, -10.655, 18.916], [-4.818, -8.345, 18.807], [-3.332, -6.028, 19.021], [-1.871, -3.665, 18.887], [-0.385, -1.353, 18.828], [-7.769, -13.025, 19.005], [-3.348, -10.667, 18.916], [-1.871, -8.334, 18.818], [-0.393, -6.018, 18.959], [-7.781, -3.669, 18.941], [-0.404, -10.666, 18.97], [-7.804, -8.35, 18.809], [-7.784, -2.019, 21.349], [-6.306, 0.313, 21.349], [-7.784, -6.684, 21.349], [-6.306, -4.351, 21.349], [-4.828, -2.019, 21.349], [-3.35, 0.313, 21.349], [-7.784, -11.348, 21.349], [-6.306, -9.016, 21.349], [-4.828, -6.684, 21.349], [-3.35, -4.351, 21.349], [-1.872, -2.019, 21.349], [-0.393, 0.313, 21.349], [-4.828, -11.348, 21.349], [-3.35, -9.016, 21.349], [-1.872, -6.684, 21.349], [-0.393, -4.351, 21.349], [-1.872, -11.348, 21.349], [-0.393, -9.016, 21.349], [-4.828, -0.464, 23.702], [-3.35, -12.125, 23.702], [-4.828, -5.129, 23.702], [-3.35, -2.797, 23.702], [-1.872, -0.464, 23.702], [-0.393, -12.125, 23.702], [-4.828, -9.793, 23.702], [-3.35, -7.461, 23.702], [-1.872, -5.129, 23.702], [-0.393, -2.797, 23.702], [-7.784, -0.464, 23.702], [-6.306, -12.125, 23.702], [-1.872, -9.793, 23.702], [-0.393, -7.461, 23.702], [-7.784, -5.129, 23.702], [-6.306, -2.797, 23.702], [-7.784, -9.793, 23.702], [-6.306, -7.461, 23.702]]}, "structure_relaxed_by_DFT": {"cell_angstrom": [[-8.869, 0.0, 0.0], [0.0, -13.993, 0.0], [0.0, 0.0, 29.202]], "elements": ["Si", "Si", "Si", "Si", "Ni", "Ni", "Ni", "Ni", "Ni", "Ni", "Ni", "Ni", "Ni", "Ni", "Ni", "Ni", "Ni", "Ni", "Ni", "Ni", "Si", "Si", "Si", "Si", "Si", "Si", "Si", "Si", "Ni", "Ni", "Ni", "Ni", "Ni", "Ni", "Ni", "Ni", "Ni", "Ni", "Ni", "Ni", "Ni", "Ni", "Ni", "Ni", "Si", "Si", "Si", "Si", "Si", "Si", "Si", "Si", "Ni", "Ni", "Ni", "Ni", "Ni", "Ni", "Ni", "Ni", "Ni", "Ni", "Ni", "Ni", "Ni", "Ni", "Ni", "Ni", "Si", "Si", "Si", "Si", "Si", "Si", "Si", "Si", "Ni", "Ni", "Ni", "Ni", "Ni", "Ni", "Ni", "Ni", "Ni", "Ni", "Ni", "Ni", "Ni", "Ni", "Ni", "Ni", "Si", "Si", "Si", "Si", "Si", "Si", "Si", "Si", "Ni", "Ni", "Ni", "Ni", "Ni", "Ni", "Ni", "Ni", "Ni", "Ni", "Ni", "Ni", "Ni", "Ni", "Ni", "Ni", "Si", "Si", "Si", "Si", "Ag", "Ag", "Ag", "Ag", "Ag", "Ag", "Ag", "Ag", "Ag", "Ag", "Ag", "Ag", "Ag", "Ag", "Ag", "Ag", "Ag", "Ag", "Ag", "Ag", "Ag", "Ag", "Ag", "Ag", "Ag", "Ag", "Ag", "Ag", "Ag", "Ag", "Ag", "Ag", "Ag", "Ag", "Ag", "Ag", "Ag", "Ag", "Ag", "Ag", "Ag", "Ag", "Ag", "Ag", "Ag", "Ag", "Ag", "Ag", "Ag", "Ag", "Ag", "Ag", "Ag", "Ag", "Ag", "Ag", "Ag", "Ag", "Ag", "Ag", "Ag", "Ag", "Ag", "Ag", "Ag", "Ag", "Ag", "Ag", "Ag", "Ag", "Ag", "Ag"], "positions_angstrom": [[-1.596, -2.66, 5.5], [-1.596, -9.656, 5.5], [-6.028, -0.834, 5.505], [-6.028, -7.83, 5.505], [-3.772, -1.402, 5.677], [-3.772, -8.399, 5.677], [-8.207, -2.094, 5.678], [-8.207, -9.091, 5.678], [-5.788, -3.06, 5.796], [-5.788, -10.057, 5.796], [-1.353, -0.432, 5.795], [-1.353, -7.429, 5.795], [-3.391, -3.896, 6.119], [-3.391, -10.893, 6.119], [-7.825, -6.596, 6.119], [-7.825, -13.593, 6.119], [-5.504, -5.605, 6.186], [-5.504, -12.601, 6.186], [-1.068, -4.884, 6.185], [-1.068, -11.881, 6.185], [-3.207, -6.155, 6.126], [-3.207, -13.152, 6.126], [-7.64, -4.338, 6.125], [-7.64, -11.335, 6.125], [-4.586, -2.676, 7.607], [-4.586, -9.673, 7.607], [-0.152, -0.822, 7.606], [-0.152, -7.818, 7.606], [-2.364, -2.039, 7.647], [-2.364, -9.035, 7.647], [-6.799, -1.458, 7.648], [-6.799, -8.455, 7.648], [-0.03, -3.11, 7.784], [-0.03, -10.106, 7.784], [-4.464, -0.388, 7.783], [-4.464, -7.385, 7.783], [-6.468, -3.942, 8.124], [-6.468, -10.939, 8.124], [-2.033, -6.552, 8.124], [-2.033, -13.548, 8.124], [-8.604, -5.551, 8.273], [-8.604, -12.548, 8.273], [-4.169, -4.944, 8.274], [-4.169, -11.94, 8.274], [-6.369, -6.212, 8.234], [-6.369, -13.209, 8.234], [-1.935, -4.281, 8.233], [-1.935, -11.278, 8.233], [-7.666, -2.701, 9.642], [-7.666, -9.698, 9.642], [-3.232, -0.797, 9.642], [-3.232, -7.794, 9.642], [-5.446, -2.051, 9.647], [-5.446, -9.048, 9.647], [-1.012, -1.447, 9.647], [-1.012, -8.444, 9.647], [-3.131, -3.079, 9.795], [-3.131, -10.076, 9.795], [-7.565, -0.419, 9.795], [-7.565, -7.416, 9.795], [-0.688, -3.921, 10.142], [-0.691, -10.914, 10.147], [-5.124, -6.581, 10.153], [-5.12, -13.574, 10.136], [-2.815, -5.56, 10.298], [-2.808, -12.549, 10.297], [-7.238, -4.946, 10.295], [-7.251, -11.93, 10.301], [-0.575, -6.203, 10.305], [-0.578, -13.2, 10.302], [-5.01, -4.296, 10.305], [-5.01, -11.289, 10.308], [-6.294, -0.81, 11.717], [-6.314, -7.806, 11.727], [-1.868, -2.706, 11.734], [-1.884, -9.703, 11.728], [-4.064, -1.461, 11.656], [-4.09, -8.434, 11.704], [-8.511, -2.06, 11.655], [-8.53, -9.085, 11.705], [-6.219, -3.084, 11.826], [-6.224, -10.076, 11.829], [-1.781, -0.434, 11.827], [-1.801, -7.426, 11.809], [-3.764, -3.885, 12.158], [-3.767, -10.886, 12.193], [-8.202, -6.627, 12.186], [-8.193, -13.627, 12.156], [-1.432, -4.969, 12.278], [-1.426, -11.953, 12.288], [-5.871, -5.557, 12.305], [-5.86, -12.54, 12.269], [-3.663, -6.18, 12.38], [-3.648, -13.175, 12.35], [-8.092, -4.337, 12.345], [-8.083, -11.324, 12.396], [-0.607, -0.83, 13.795], [-0.608, -7.855, 13.727], [-5.062, -2.703, 13.81], [-5.037, -9.677, 13.778], [-7.196, -1.505, 13.754], [-7.191, -8.465, 13.786], [-2.781, -2.068, 13.8], [-2.757, -9.085, 13.807], [-0.434, -3.07, 13.778], [-0.41, -10.098, 13.949], [-4.871, -0.458, 13.768], [-4.845, -7.423, 13.93], [-6.908, -4.004, 14.196], [-6.832, -10.991, 14.209], [-2.415, -6.563, 14.182], [-2.455, -13.553, 14.19], [-4.46, -4.871, 14.268], [-4.532, -11.956, 14.314], [-0.108, -5.591, 14.318], [-0.04, -12.627, 14.257], [-2.235, -4.292, 14.332], [-2.296, -11.321, 14.32], [-6.726, -6.236, 14.336], [-6.714, -13.275, 14.274], [-4.783, -0.681, 16.349], [-3.271, -12.44, 16.583], [-4.863, -5.478, 16.679], [-3.422, -3.11, 16.352], [-1.85, -0.854, 16.37], [-0.446, -12.422, 16.715], [-4.81, -10.121, 16.397], [-3.397, -7.757, 16.285], [-1.888, -5.44, 16.598], [-0.312, -3.141, 16.372], [-7.814, -0.712, 16.297], [-6.32, -12.365, 16.589], [-1.85, -10.006, 16.445], [-0.383, -7.683, 16.305], [-7.705, -5.401, 16.617], [-6.272, -3.002, 16.479], [-7.875, -10.076, 16.382], [-6.309, -7.831, 16.351], [-6.301, -1.337, 18.789], [-4.83, -13.013, 18.897], [-6.321, -6.048, 18.962], [-4.828, -3.681, 18.874], [-3.368, -1.362, 18.772], [-1.895, -13.046, 18.962], [-6.31, -10.653, 18.856], [-4.816, -8.342, 18.762], [-3.336, -6.024, 18.943], [-1.868, -3.662, 18.828], [-0.377, -1.35, 18.774], [-7.766, -13.02, 18.936], [-3.347, -10.671, 18.854], [-1.876, -8.332, 18.772], [-0.391, -6.021, 18.902], [-7.782, -3.67, 18.88], [-0.408, -10.664, 18.897], [-7.804, -8.353, 18.766], [-7.787, -1.995, 21.262], [-6.309, 0.337, 21.262], [-7.787, -6.66, 21.262], [-6.309, -4.327, 21.262], [-4.831, -1.995, 21.262], [-3.353, 0.337, 21.262], [-7.787, -11.324, 21.262], [-6.309, -8.992, 21.262], [-4.831, -6.66, 21.262], [-3.353, -4.327, 21.262], [-1.875, -1.995, 21.262], [-0.397, 0.337, 21.262], [-4.831, -11.324, 21.262], [-3.353, -8.992, 21.262], [-1.875, -6.66, 21.262], [-0.397, -4.327, 21.262], [-1.875, -11.324, 21.262], [-0.397, -8.992, 21.262], [-4.831, -0.44, 23.615], [-3.353, -12.101, 23.615], [-4.831, -5.105, 23.615], [-3.353, -2.772, 23.615], [-1.875, -0.44, 23.615], [-0.397, -12.101, 23.615], [-4.831, -9.769, 23.615], [-3.353, -7.437, 23.615], [-1.875, -5.105, 23.615], [-0.397, -2.772, 23.615], [-7.787, -0.44, 23.615], [-6.309, -12.101, 23.615], [-1.875, -9.769, 23.615], [-0.397, -7.437, 23.615], [-7.787, -5.105, 23.615], [-6.309, -2.772, 23.615], [-7.787, -9.769, 23.615], [-6.309, -7.437, 23.615]]}, "run_times": ["search of a film's placings with PET-MAD (192 atoms): 134 s on 16 vCPUs (AMD EPYC).", "r²SCAN+rVV10 relaxation of a slab, 5 runs (72 to 192 atoms): 79 to 1,483 s each on 16 vCPUs (AMD EPYC, Intel Xeon)."]}